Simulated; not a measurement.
{"series": "Fe between the atoms in AlSb, at each charge, as a scatterer of heat", "what_changes": "the charge", "about": "These values are gathered from the members' own records, and the series may have further members that aren't given here. A pair of members is compared in the methods that have both. The methods disagree on it if two put it in opposite orders, each by more than any stated margin, and it's otherwise too close to tell if one is within that margin. Signs are counted likewise. A percentage is null where the mean size is within the margin. Agreement between methods doesn't show that they're right.", "quantities": [{"quantity": "the thermal resistivity that 1e20 defects per cm³ add at 300 K, in m K/kW", "methods_and_checks": ["Each value is from VASP's force constants in that method, our T-matrix for one defect, and phono3py's Boltzmann equation, with our own sum over the three lowest branches. HSE06 and PBEsol take part of their force constants from r²SCAN, so the three aren't independent. Scattering by free carriers is left out, and for dopants that give them the measured added resistivity is typically four times r²SCAN's. For other impurities r²SCAN's is typically off by a factor of 1.6, either way. Both missed our pass mark of 1.5. Defects nearly always lower the conductivity, so the tally of signs says little here."]}, {"quantity": "the fall in the conductivity, as a mean over directions, at 300 K with 1e20 defects per cm³, in per cent", "methods_and_checks": ["Each value is from VASP's force constants in that method, our T-matrix for one defect, and phono3py's Boltzmann equation, with our own sum over the three lowest branches. HSE06 and PBEsol take part of their force constants from r²SCAN, so the three aren't independent. Scattering by free carriers is left out, and for dopants that give them the measured added resistivity is typically four times r²SCAN's. For other impurities r²SCAN's is typically off by a factor of 1.6, either way. Both missed our pass mark of 1.5. Defects nearly always lower the conductivity, so the tally of signs says little here."]}]}